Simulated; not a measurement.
{"formula": "GeSb2Te4", "space_group": "R-3m", "property": "dielectric response", "method": {"name": "r²SCAN perturbation theory for the field, and r²SCAN+rVV10 finite displacements for the vibrations, at 0 K", "program": "dft", "known_error": "In our tests against measurements, in r²SCAN, electronic permittivities of main-group and closed-shell compounds were typically 4% too high (65 crystals)."}, "notes": ["In our tests on crystals that have gaps under 1.5 eV and no Pb or Bi, the electronic permittivity was up to 40% off.", "The indices and the reflectance, at normal incidence, hold well below the gap and above the vibrations, and the polarisability is by Clausius and Mossotti's relation. A single permittivity is a mean over directions, and the single index and the reflectance follow from the mean electronic permittivity. The principal indices are listed lowest first, and the birefringence is their spread.", "Tensors have x along a and y in the plane of a and b, and a Born tensor is that of the atom at its site's listed position, with a row for each direction of the field. An element's sites are numbered in the structure's order.", "The listed frequencies are harmonic, at Γ and transverse, with each degenerate set given once. Stability away from Γ wasn't calculated.", "The remaining notes are on the crystal's structure and ground state.", "Without spin–orbit coupling, a narrow gap in r²SCAN+rVV10 of a compound of Sb, Te, Hg or Tl can be too wide as well as too narrow.", "With spin–orbit coupling a gap in r²SCAN+rVV10 is usually too narrow, so it needn't be nearer the real one than the gap without."], "caution": "Some of these results are doubtful; see the notes after them.", "values": {"static_permittivity": null, "electronic_permittivity": 43.2, "ionic_permittivity": null, "refractive_index": 6.57, "principal_refractive_indices": [5.404, 7.086, 7.086], "birefringence": 1.681, "reflectance_below_the_gap": 0.542, "electronic_polarisability_Å3_per_formula_unit": 48.3, "static_permittivity_tensor": null, "electronic_permittivity_tensor": [[50.2, 0, 0], [0, 50.2, 0], [0, 0, 29.2]], "born_charges_e": [{"site": "Ge", "mean": 7.28, "tensor": [[8.77, 0, 0], [0, 8.77, 0], [0, 0, 4.31]]}, {"site": "Sb", "mean": 7.68, "tensor": [[9.62, 0, 0], [0, 9.62, 0], [0, 0, 3.81]]}, {"site": "Te1", "mean": -4.66, "tensor": [[-6.28, 0, 0], [0, -6.28, 0], [0, 0, -1.42]]}, {"site": "Te2", "mean": -6.67, "tensor": [[-7.73, 0, 0], [0, -7.73, 0], [0, 0, -4.54]]}], "infrared_active_frequencies_cm-1": [14, 67, 87, 117, 133, 170], "permittivity_that_each_adds": null, "other_optical_frequencies_cm-1": [36, 53, 104, 108, 118, 173], "highest_polar_longitudinal_frequency_cm-1": 171}, "measured": ["Measured on GeSb2Te4 (alloy, R-3m): highest zone-centre phonon 172.5 cm⁻¹ (film, Raman scattering at 633 nm).", "Measured on GeSb2Te4 (rock salt, Fm-3m): refractive index 3.6 (film, at 650 nm).", "Measured on GeSb2Te4 (rock salt, Fm-3m): refractive index 3.6 (film, at 650 nm, metastable crystalline)."], "structure": {"cell": {"a": 4.26, "c": 41.376}, "sites": [["Ge", "3a", 0, 0, 0], ["Sb", "6c", 0, 0, 0.4224], ["Te", "6c", 0, 0, 0.1302], ["Te", "6c", 0, 0, 0.2928]], "relaxed_in": "r²SCAN+rVV10", "starting_structure": "a calculated one from the Alexandria database"}, "ground_state": {"method": "r²SCAN+rVV10", "program": "dft", "energy_above_hull_meV_per_atom": 8, "magnetic_order": "none"}, "notes_on_the_results": {"notes": ["The static permittivity is too unsure to count as a result. A polar vibration, at 14 cm⁻¹, is too near zero to tell whether the crystal would distort, since for such a vibration a real frequency under 20 cm⁻¹ can't be told from an imaginary one. As calculated, the static permittivity would be 4754 in the plane of a and b and 41.8 along c, with a mean of 3183. The polar vibrations' mean frequency, weighted by what each adds and taken over inverse squares, is only roughly 14 cm⁻¹.", "The lowest optical vibration's kinetic energy is 37% Te, 32% Sb and 31% Ge, and the highest one's 61% Sb and 39% Te.", "Spin–orbit coupling closes the gap in r²SCAN+rVV10, so these values, which leave it out, may be far off.", "The structure's symmetry forbids piezoelectricity."]}, "run_times": {"this_property": ["r²SCAN+rVV10 finite-difference Γ-point phonons with their ground state, 2 runs (7 atoms): 2.6 min (784 k-points) and 4.6 min (196 k-points) on 16 vCPUs.", "r²SCAN DFPT permittivity and Born charges with their ground state (7 atoms, 196 k-points, 7,488-point k-mesh for the field's response in a reduced basis): 34 min on 32 vCPUs (Intel Xeon).", "Together these used 20 vCPU-hours."]}}